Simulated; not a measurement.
{"formula": "RaCoF6", "space_group": "C2/m", "property": "band gap", "method": {"name": "HSE06, without phonons or spin–orbit coupling, but for the values that name the coupling", "program": "dft", "known_error": "In our tests on 44 magnetic insulators of 3d metals, HSE06 missed the measured gap, mostly an edge of absorption, by 0.7 eV on average, and was usually too wide."}, "notes": ["Whether the gap is direct is judged in the zone of the magnetic cell, which is twice as large as the crystal's primitive cell and folds its bands.", "Excitations within a partly filled d shell can absorb light far below this gap.", "That is with the moments along c, and is only an estimate, since a magnet's band edges may be other states in the two methods.", "The remaining notes are on the crystal's structure and ground state.", "Nearly all the compounds of Ra from which the hull is built are copies of like elements' compounds, so a missing competing phase is likelier than usual.", "r²SCAN+U can choose the wrong magnetic order, or give one to a crystal that really has none.", "With a U, an order of the d orbitals can distort a crystal far more than it really does."], "structure": {"cell": {"a": 6.458, "b": 7.472, "c": 4.878, "beta": 102.74}, "sites": [["Ra", "2a", 0, 0, 0], ["Co", "2d", 0, 0.5, 0.5], ["F", "4i", 0.2403, 0, 0.5755], ["F", "8j", 0.0922, 0.3328, 0.7593]], "relaxed_in": "r²SCAN+U (U = 2.3 eV on Co)", "starting_structure": "a guess, made by putting other elements into another crystal's structure, with its cell estimated from like compounds, by learned potentials and a fit to DFT's volumes"}, "values": {"band_gap_eV": 3.82, "gap_type": "direct", "least_direct_gap_eV": 3.82, "band_gap_with_spin_orbit_eV": 3.81, "sizes_of_the_largest_moments_within_atomic_spheres_μB": {"Co": 0.93}}, "ground_state": {"method": "r²SCAN+U", "program": "dft", "energy_above_hull_meV_per_atom": 0, "band_gap_eV": 2.21, "band_gap_with_spin_orbit_eV": 2.2, "magnetic_order": "antiferromagnetic"}, "notes_on_the_results": {"notes": ["The gap with spin–orbit coupling is HSE06's, less the 0.01 eV that the coupling takes from the gap in r²SCAN+U on this structure.", "The remaining notes are on the crystal's structure and ground state.", "The crystal's structure is within 0.1 Å of space group R-3m.", "The crystal's relaxation began in space group R-3m with 8 atoms in the primitive cell, and didn't keep that symmetry."]}, "run_times": {"this_property": ["HSE06 single point with band energies (16 atoms, 36 k-points, bands at 4 k-points, spin-polarised): 93 s on 32 vCPUs (Intel Xeon)."]}}